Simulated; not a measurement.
{"formula": "KMnP", "space_group": "P4/nmm", "property": "orbital make-up of the electronic states", "method": {"name": "r²SCAN+rVV10, with Löwdin's projections of the states", "program": "our DFT code", "known_error": "In our tests on 61 crystals, our DFT code and VASP agreed within 0.05 eV on a centre and 1 point on a share nine times in ten, but another choice of orbitals often changes a share by 10 to 60% of itself, and typically moves a centre by 0.1 eV, or by 0.3 for an early metal's d and 0.7 for a metal's p."}, "notes": ["Our DFT code projects the states on free atoms' orbitals, made orthogonal by Löwdin's method, and our own script averages over energy, so counts and shares are approximate.", "A shell's centre is the mean energy of the middle 80% of its filled states, over all its element's atoms, and its marks are the means around their 10% and 90% points. Its count includes its share of the bonds, so a formally empty shell has one too.", "Energies are from the valence-band top, and states are counted down to −12 eV, or −17 for K 3p and P 3p. A shell may have gaps between its marks, so its centre is a mean and needn't be a level. Weight in a distant band can pull a mark far out, and the centre too.", "The shares of the highest filled and the lowest empty state are means over any states that are degenerate with them. Those within 0.3 eV can differ, since a flatter band nearby can outweigh that state.", "The rest of the states lies in shells that aren't named, such as most elements' outer s, or in no orbital, as between the atoms. Most metals' empty p shells aren't projected on, so their neighbours' counts and shares take in part of that weight.", "The remaining notes are on the crystal's structure and ground state.", "Without a U, the gap in r²SCAN+rVV10 of a compound with moments on an open d shell can be several times too narrow.", "r²SCAN+rVV10 can choose the wrong magnetic order, or give one to a crystal that really has none."], "caution": "The crystal's structure or ground state is in some doubt; see the notes after the results.", "values": {"filled_shells": {"K 3p": {"electrons_per_atom": 6.0, "centre_eV": -14.96, "lower_mark_eV": -15.1, "upper_mark_eV": -14.8}, "Mn 3d": {"electrons_per_atom": 5.5, "centre_eV": -2.88, "lower_mark_eV": -4.1, "upper_mark_eV": -1.0}, "P 3p": {"electrons_per_atom": 4.6, "centre_eV": -2.55, "lower_mark_eV": -4.3, "upper_mark_eV": -0.7}}, "shares_within_0.3_eV_of_the_valence_band_top_percent": {"P 3p": 51, "Mn 3d": 42, "the rest": 7}, "shares_within_0.3_eV_of_the_conduction_band_bottom_percent": {"Mn 3d": 73, "P 3p": 3, "the rest": 24}, "shares_of_the_highest_filled_state_percent": {"P 3p": 51, "Mn 3d": 45, "the rest": 4}, "shares_of_the_lowest_empty_state_percent": {"Mn 3d": 73, "P 3p": 1, "the rest": 26}}, "structure": {"origin_choice": 2, "cell": {"a": 4.192, "c": 7.607}, "sites": [["K", "2c", 0.25, 0.25, 0.3561], ["Mn", "2a", 0.75, 0.25, 0], ["P", "2c", 0.25, 0.25, 0.8235]], "relaxed_in": "r²SCAN+rVV10", "starting_structure": "a calculated one from the Materials Project"}, "ground_state": {"method": "r²SCAN+rVV10", "program": "our DFT code", "energy_above_hull_meV_per_atom": 0, "magnetic_order": "antiferromagnetic"}, "notes_on_the_results": {"notes": ["The highest energy at which K 3p holds most of the states is −14.77 eV, and the next band begins 3.60 eV above that.", "The remaining notes are on the crystal's structure and ground state.", "The crystal's relaxation moved far from the starting structure.", "The crystal's strongest bonds, judged by their lengths, formed layers before its relaxation, and now form a three-dimensional network."]}, "run_times": {"this_property": ["Our DFT code, r²SCAN+rVV10 single point with density of states (12 atoms, 108 k-points, 676-point k-mesh for the density of states, spin-polarised): 40 s on 16 vCPUs (AMD EPYC)."]}}